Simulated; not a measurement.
{"material": "amorphous SiO₂/largely crystalline HfO₂ with an oxide layer of 50% Be and 50% Y", "family": "dipole layers between amorphous silica and largely crystalline hafnia", "design": {"dopant": "Be", "codopant": "Y", "share": 50}, "added_cations_1e14_per_cm2": {"Be": 3.63, "Y": 3.63}, "method": "Learned potentials made this structure. NEP89 quenched the two films, and PET-MAD relaxed them, and then, with every mass set to 25 u, melted the middle of the stack at 5000 K, held it at 3200 K for 4.5 ps, cooled it to 1400 K in 9 ps and then to 100 K, and relaxed it. r²SCAN at 500 eV (PAW, Γ point, dipole correction) then relaxed it for up to 12 steps, towards 0.12 eV/Å. Atoms tagged 0 stayed where the potentials put them, and those tagged 2 moved as one body. The undoped stacks' and crystalline oxides' values were calculated beforehand in the DFT code, with the same PAW files. A threshold shift is the vacuum step of a blank, which is the same stack with a layer of HfO₂, less this stack's.", "check_against_measurements": "This method missed its check: for six elements, differences between mean shifts were 0.32 V off, where 0.25 was allowed and predicting no change gives 0.44. That supports a large change's direction, and not its size. The other quantities are unchecked. No measured shift was compared for Be. Measured with Y alone, in other stacks: −0.14 V for 0.1 nm of its oxide, and −0.22 V for 0.7 nm (Zheng et al., IEEE Transactions on Electron Devices, 2022).", "limits": "There is no silicon channel, gate metal or fixed charge, and the layer was put at the interface by hand. The potentials have no explicit long-range electrostatics. PET-MAD's energies favour large dipoles more than r²SCAN's do, so it probably exaggerates differences between layers. The slab's free faces can set its gap. The melt's height is fixed by an assumed volume for each oxide, which the added thickness mostly repeats.", "note": "This is one small glass. Its step scatters from glass to glass by 0.6 to 1.2 V, depending on the layer, so only the mean of many is a prediction. A state's shares are as the DFT code divides it among the atoms, and another division would give other shares.", "zero_of_the_shifts": "The blank only adds HfO₂ to HfO₂, which should shift nothing, yet its vacuum step lies 0.26 ± 0.05 V from that of the stack with no layer, for an unknown cause. So the zero of these shifts is unsure by about that much, and those from the blank were mostly more negative than the measured ones. This layer's mean shift is negative from the blank and positive from the stack with no layer, so the calculation doesn't show which way it moves a threshold.", "threshold_shift_of_all_cells_V": {"mean": -0.148, "standard_error": 0.07, "cells": 128, "mean_from_the_stack_with_no_layer": 0.117}, "r2SCAN": {"vacuum_step_hafnia_less_silica_eV": -1.096, "slab_gap_eV": 4.334, "highest_filled_state_shares": {"Si": 0.0, "O": 0.93, "Hf": 0.05, "Y": 0.02, "Be": 0.0}, "lowest_empty_state_shares": {"Si": 0.0, "O": 0.39, "Hf": 0.61, "Y": 0.0, "Be": 0.0}, "threshold_shift_V": -0.682, "largest_force_left_eV_per_angstrom": 0.119, "dopants": {"Be": {"effective_coordination_number": 3.43, "oxygen_bond_angstrom": 1.591, "share_of_its_oxygens_on_Si": 0.54, "share_of_its_oxygens_on_Hf": 0.38}, "Y": {"effective_coordination_number": 4.58, "oxygen_bond_angstrom": 2.231, "share_of_its_oxygens_on_Si": 0.33, "share_of_its_oxygens_on_Hf": 0.67}}, "Si_O_Si_bridges": 42, "oxygens_on_one_Si": 12, "O_O_bonds": 0}, "structure_from_the_learned_potentials": {"cell_angstrom": [10.5, 10.5, 28.0], "elements": "Si O O Si O O O O O O O O O O Si O O O O Si O Si O Si O O O Si O O Si O Si Si O O O O O Si O O Si Si Si Si Si O O O O O O Si Si O O O Si Si Si Si O O O O O O Si Si O O O O O Hf O O Hf Hf O O O Hf Hf O Hf O Hf O O Hf O O O O O O O O O O Hf Hf O Hf O Hf Hf Hf O O Hf O O O O O O O O Hf O O O O O O Hf O O Hf O Hf Hf O Hf O Hf Hf Hf O O O O Y Be O Be Y Be O O O Y Y Be O O O O O", "tags": "011000001100101101111111010100100110011011101011111001101100001100000110122221121212221222111222221221211121111121112211121121211222111122212122111111111111111111", "positions_angstrom": [[5.218, 5.362, 7.808], [6.272, 1.816, 16.809], [5.188, 6.661, 11.791], [4.324, 3.213, 5.919], [1.137, 1.319, 5.735], [6.629, 0.207, 5.937], [0.399, 10.289, 7.889], [4.559, 6.758, 7.249], [9.998, 5.414, 9.825], [5.093, 0.411, 14.822], [2.836, 3.386, 5.277], [2.194, 7.564, 6.465], [0.65, 8.464, 10.055], [7.838, 1.337, 8.055], [2.014, 2.874, 9.2], [0.842, 8.671, 12.793], [4.456, 1.588, 6.048], [8.79, 9.119, 9.219], [7.884, 6.627, 9.12], [10.28, 2.096, 11.009], [5.391, 5.427, 9.412], [4.818, 9.403, 9.028], [4.561, 9.435, 10.663], [5.576, 5.257, 11.043], [0.028, 6.51, 5.316], [0.741, 2.011, 9.719], [10.154, 7.907, 7.47], [0.361, 7.737, 11.555], [5.563, 3.87, 5.043], [4.366, 4.037, 7.342], [0.657, 4.934, 10.808], [4.326, 9.26, 6.096], [7.028, 4.199, 5.745], [8.79, 5.323, 8.79], [9.316, 7.397, 11.789], [3.38, 8.829, 8.461], [7.637, 2.713, 5.953], [6.129, 8.482, 8.8], [6.554, 2.615, 14.309], [1.472, 2.885, 6.014], [3.444, 2.241, 9.686], [6.961, 8.331, 11.126], [4.127, 10.365, 12.04], [0.607, 7.782, 6.147], [5.175, 9.298, 14.725], [0.201, 0.11, 6.268], [7.539, 8.151, 9.595], [4.688, 3.916, 11.37], [10.451, 3.659, 11.649], [7.067, 4.953, 11.685], [2.63, 0.064, 12.352], [1.792, 2.91, 7.605], [9.182, 0.542, 5.956], [4.751, 2.464, 10.643], [7.679, 2.376, 9.314], [9.522, 5.233, 7.366], [6.138, 2.344, 9.804], [1.894, 4.321, 9.941], [10.381, 8.952, 8.702], [7.81, 1.194, 6.453], [5.103, 0.162, 6.489], [3.623, 8.076, 7.036], [8.021, 3.905, 8.948], [8.66, 2.034, 10.6], [5.194, 0.178, 8.097], [0.514, 9.245, 5.432], [6.644, 5.122, 7.04], [0.252, 3.848, 5.54], [9.777, 5.136, 5.779], [5.512, 1.912, 15.318], [1.163, 6.275, 11.56], [8.309, 4.967, 5.057], [0.705, 0.121, 14.33], [5.467, 8.454, 21.132], [5.468, 5.736, 20.948], [1.97, 6.99, 22.53], [1.969, 5.736, 20.948], [1.529, 2.698, 17.43], [9.28, 5.897, 18.67], [5.465, 1.734, 22.521], [7.204, 1.978, 19.174], [3.715, 0.442, 22.886], [3.597, 4.528, 19.278], [7.216, 9.572, 21.418], [0.217, 4.327, 21.435], [1.964, 3.21, 21.139], [4.039, 8.489, 17.754], [7.213, 2.882, 22.955], [8.964, 1.735, 22.524], [8.966, 3.213, 21.143], [9.287, 2.462, 17.628], [3.484, 3.511, 17.281], [2.1, 7.879, 17.514], [7.216, 8.136, 22.952], [1.96, 0.486, 20.934], [8.971, 5.741, 20.954], [8.963, 0.488, 20.935], [1.969, 8.457, 21.131], [8.708, 7.657, 17.757], [0.214, 2.881, 22.957], [5.465, 0.484, 20.934], [9.022, 10.206, 17.079], [3.716, 4.324, 21.428], [0.152, 8.623, 17.592], [0.307, 8.265, 15.518], [5.324, 5.731, 18.863], [3.718, 8.138, 22.95], [1.953, 0.891, 18.831], [7.344, 3.394, 17.688], [9.886, 4.943, 15.407], [5.873, 7.403, 17.784], [3.823, 1.86, 18.549], [5.467, 6.988, 22.53], [0.31, 5.944, 17.066], [5.484, 4.282, 17.471], [3.675, 9.885, 19.219], [7.213, 0.44, 22.891], [3.72, 5.693, 22.903], [0.989, 5.397, 14.445], [9.648, 3.047, 14.821], [3.758, 7.051, 19.16], [3.718, 9.573, 21.414], [7.283, 4.839, 19.274], [1.349, 10.446, 17.223], [7.218, 5.693, 22.908], [4.003, 8.45, 15.513], [8.968, 8.459, 21.14], [0.075, 9.834, 19.302], [9.027, 0.804, 18.905], [5.467, 3.209, 21.136], [0.225, 5.694, 22.911], [1.963, 1.734, 22.522], [4.124, 2.712, 15.595], [5.55, 0.79, 18.795], [7.277, 8.918, 17.188], [8.48, 4.908, 17.018], [0.218, 9.575, 21.416], [0.212, 0.44, 22.891], [8.97, 6.992, 22.536], [1.935, 6.065, 18.74], [7.216, 4.327, 21.433], [4.961, 9.204, 12.995], [3.714, 2.882, 22.952], [0.222, 8.137, 22.95], [0.04, 0.979, 12.06], [0.115, 1.353, 15.92], [1.121, 0.118, 12.787], [4.869, 1.279, 11.76], [0.231, 3.056, 18.434], [7.6, 6.87, 12.769], [5.422, 8.199, 11.535], [7.272, 9.872, 19.147], [8.436, 5.376, 14.091], [6.657, 8.711, 15.138], [2.035, 6.847, 15.459], [8.129, 3.416, 13.161], [0.486, 9.122, 14.273], [0.276, 1.844, 19.435], [5.453, 9.926, 17.33], [2.908, 5.406, 16.955], [0.289, 7.196, 19.223], [0.259, 4.485, 19.219]]}, "structure_after_r2SCAN": {"cell_angstrom": [10.5, 10.5, 28.0], "elements": "Si O O Si O O O O O O O O O O Si O O O O Si O Si O Si O O O Si O O Si O Si Si O O O O O Si O O Si Si Si Si Si O O O O O O Si Si O O O Si Si Si Si O O O O O O Si Si O O O O O Hf O O Hf Hf O O O Hf Hf O Hf O Hf O O Hf O O O O O O O O O O Hf Hf O Hf O Hf Hf Hf O O Hf O O O O O O O O Hf O O O O O O Hf O O Hf O Hf Hf O Hf O Hf Hf Hf O O O O Y Be O Be Y Be O O O Y Y Be O O O O O", "tags": "011000001100101101111111010100100110011011101011111001101100001100000110122221121212221222111222221221211121111121112211121121211222111122212122111111111111111111", "positions_angstrom": [[5.218, 5.362, 7.808], [6.507, 1.687, 16.473], [5.09, 6.64, 11.757], [4.324, 3.213, 5.919], [1.137, 1.319, 5.735], [6.629, 0.207, 5.937], [0.399, 10.289, 7.889], [4.559, 6.758, 7.249], [9.991, 5.32, 9.853], [5.368, 0.297, 14.54], [2.836, 3.386, 5.277], [2.194, 7.564, 6.465], [0.727, 8.412, 9.964], [7.838, 1.337, 8.055], [2.081, 2.835, 9.178], [1.12, 8.601, 12.599], [4.456, 1.588, 6.048], [8.811, 9.12, 9.239], [7.931, 6.622, 9.087], [10.349, 2.002, 10.934], [5.398, 5.42, 9.403], [4.85, 9.373, 8.975], [4.621, 9.417, 10.582], [5.569, 5.264, 11.037], [0.028, 6.51, 5.316], [0.818, 1.948, 9.663], [10.154, 7.907, 7.47], [0.462, 7.688, 11.446], [5.563, 3.87, 5.043], [4.366, 4.037, 7.342], [0.712, 4.857, 10.77], [4.326, 9.26, 6.096], [7.028, 4.199, 5.745], [8.805, 5.303, 8.79], [9.414, 7.493, 11.763], [3.38, 8.829, 8.461], [7.637, 2.713, 5.953], [6.175, 8.475, 8.723], [6.776, 2.539, 14.006], [1.472, 2.885, 6.014], [3.508, 2.216, 9.662], [6.962, 8.245, 11.073], [4.213, 10.343, 11.931], [0.607, 7.782, 6.147], [5.398, 9.189, 14.483], [0.201, 0.11, 6.268], [7.557, 8.131, 9.557], [4.715, 3.898, 11.37], [10.558, 3.548, 11.602], [7.078, 5.023, 11.638], [2.717, 0.111, 12.182], [1.792, 2.91, 7.605], [9.182, 0.542, 5.956], [4.802, 2.457, 10.634], [7.702, 2.379, 9.295], [9.522, 5.233, 7.366], [6.176, 2.363, 9.788], [1.947, 4.286, 9.89], [10.381, 8.952, 8.702], [7.81, 1.194, 6.453], [5.103, 0.162, 6.489], [3.623, 8.076, 7.036], [8.019, 3.899, 8.915], [8.714, 2.05, 10.564], [5.194, 0.178, 8.097], [0.514, 9.245, 5.432], [6.644, 5.122, 7.04], [0.252, 3.848, 5.54], [9.777, 5.136, 5.779], [5.75, 1.809, 14.994], [1.211, 6.216, 11.469], [8.309, 4.967, 5.057], [0.846, -0.025, 14.113], [5.736, 8.303, 20.738], [5.737, 5.584, 20.554], [2.239, 6.838, 22.135], [2.238, 5.585, 20.554], [1.794, 2.586, 17.072], [9.545, 5.753, 18.316], [5.734, 1.583, 22.127], [7.471, 1.834, 18.799], [3.984, 0.29, 22.492], [3.87, 4.381, 18.883], [7.485, 9.421, 21.024], [0.486, 4.176, 21.041], [2.233, 3.058, 20.745], [4.298, 8.341, 17.422], [7.483, 2.73, 22.561], [9.233, 1.583, 22.13], [9.236, 3.061, 20.748], [9.551, 2.342, 17.287], [3.746, 3.39, 16.911], [2.365, 7.738, 17.153], [7.485, 7.985, 22.558], [2.229, 0.334, 20.54], [9.24, 5.589, 20.56], [9.233, 0.336, 20.541], [2.238, 8.305, 20.737], [8.986, 7.501, 17.393], [0.484, 2.73, 22.563], [5.734, 0.332, 20.54], [9.268, 10.076, 16.715], [3.986, 4.173, 21.034], [0.431, 8.479, 17.25], [0.522, 8.044, 15.207], [5.594, 5.593, 18.474], [3.987, 7.986, 22.556], [2.228, 0.77, 18.451], [7.606, 3.264, 17.322], [10.174, 4.843, 15.078], [6.158, 7.267, 17.437], [4.101, 1.731, 18.164], [5.737, 6.837, 22.136], [0.602, 5.782, 16.74], [5.756, 4.16, 17.068], [3.949, 9.762, 18.836], [7.483, 0.288, 22.496], [3.989, 5.541, 22.509], [1.321, 5.179, 14.132], [9.836, 2.97, 14.508], [4.026, 6.9, 18.8], [3.987, 9.421, 21.02], [7.543, 4.69, 18.894], [1.611, 10.324, 16.86], [7.487, 5.542, 22.514], [4.248, 8.316, 15.25], [9.237, 8.308, 20.746], [0.336, 9.697, 18.926], [9.295, 0.674, 18.535], [5.736, 3.057, 20.742], [0.494, 5.542, 22.517], [2.233, 1.583, 22.128], [4.342, 2.569, 15.225], [5.814, 0.658, 18.399], [7.569, 8.774, 16.863], [8.74, 4.778, 16.666], [0.488, 9.423, 21.022], [0.481, 0.288, 22.497], [9.239, 6.84, 22.142], [2.196, 5.922, 18.365], [7.486, 4.175, 21.039], [5.015, 9.127, 12.829], [3.984, 2.731, 22.558], [0.491, 7.986, 22.556], [0.072, 0.798, 11.89], [0.332, 1.295, 15.6], [1.221, -0.018, 12.578], [4.98, 1.248, 11.712], [0.498, 2.918, 18.075], [7.706, 6.95, 12.782], [5.426, 8.139, 11.487], [7.536, 9.717, 18.762], [8.726, 5.376, 13.82], [6.887, 8.524, 14.738], [2.326, 6.705, 15.071], [8.288, 3.444, 12.877], [0.694, 8.988, 14.051], [0.547, 1.702, 19.062], [5.734, 9.768, 16.939], [3.2, 5.288, 16.579], [0.554, 7.053, 18.866], [0.523, 4.333, 18.849]]}, "run_times": ["melt and quench of 2 cells with the learned potential PET-MAD, 64 runs (162 atoms): 2,547 to 5,842 s each on 4 vCPUs (AMD EPYC, Intel Xeon).", "r²SCAN relaxation, 128 runs (162 atoms): 96 to 943 s each on 16 vCPUs (AMD EPYC, Intel Xeon).", "HSE06 single point, 4 runs (162 atoms): 410 to 901 s each on 16 vCPUs (AMD EPYC, Intel Xeon)."]}